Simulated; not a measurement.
{"formula": "Cs2ZrI4Cl2", "space_group": "C2/m", "property": "relaxed structure and formation energy", "method": {"name": "r²SCAN+rVV10", "program": "dft"}, "notes": ["A learned potential took the relaxation's first steps, and DFT finished it. No distortion of lower symmetry was looked for, except any that an order of spins or orbitals brings, so the crystal may be unstable against one.", "The values with spin–orbit coupling rest on a further run, with no atom moved. All the others leave it out.", "The hull is built from a list of measured and predicted phases of these elements, in the same method. Most of those were relaxed by a learned potential and then loosely by DFT, which in a few left the potential's cell as it was.", "In our tests the cohesive energies of 22 transition metals missed by 0.4 eV per atom on average, and a compound carries its elements' errors in proportion.", "The formation energy is relative to bcc Cs, ω-Zr (lower in r²SCAN+rVV10 than its usual form), solid I₂ and Cl₂ molecules.", "Our list of phases has no other structure of this formula, so none was compared.", "The gap of a halide in r²SCAN+rVV10 is typically 25 to 35% too narrow, by our tests.", "With spin–orbit coupling a gap in r²SCAN+rVV10 is usually too narrow, so it needn't be nearer the real one than the gap without."], "values": {"formation_energy_eV_per_atom": -1.755, "energy_above_hull_meV_per_atom": 27, "cohesive_energy_eV_per_atom": 3.53, "band_gap_eV": 2.29, "gap_is_direct": false, "least_direct_gap_eV": 2.32, "density_g_per_cm3": 4.41, "volume_Å3_per_atom": 39.1, "magnetic_order": "none", "formation_energy_with_spin_orbit_eV_per_atom": -1.745, "band_gap_with_spin_orbit_eV": 2.15, "least_direct_gap_with_spin_orbit_eV": 2.16, "dimensions_of_bonding": 3, "is_polar": false, "nearest_neighbours_Å": {"Zr–Cl": 2.44, "Zr–I": 2.88, "Cs–Cl": 3.56}, "neighbours": {"Cs": "3 Cl (1 at 3.56 and 2 at 4.08 Å) and 8 I at 3.89 to 4.00 Å [1 more Cl at 4.88 Å]", "Zr": "2 Cl at 2.44 Å (180° apart) and 4 I at 2.88 Å [ZrCl₂I₄ octahedron]", "I": "1 Zr at 2.88 Å and 4 Cs at 3.89 to 4.00 Å", "Cl": "1 Zr at 2.44 Å and 3 Cs (1 at 3.56 and 2 at 4.08 Å)"}, "lowest_mixture_of_other_formulas": [{"formula": "Cs2ZrI6", "space_group": "Fm-3m", "share_of_atoms": 0.667, "formation_energy_eV_per_atom": -1.472, "structure_is_from": "the Materials Project"}, {"formula": "Cs2ZrCl6", "space_group": "Fm-3m", "share_of_atoms": 0.333, "formation_energy_eV_per_atom": -2.402, "structure_is_from": "the Materials Project"}], "energy_above_that_mixture_meV_per_atom": 27}, "structure": {"cell": {"a": 13.21, "b": 8.15, "c": 6.601, "beta": 97.91}, "sites": [["Cs", "4i", 0.3409, 0, 0.7011], ["Zr", "2a", 0, 0, 0], ["I", "8j", 0.1003, 0.25, 0.791], ["Cl", "4i", 0.1442, 0, 0.2749]], "relaxed_in": "r²SCAN+rVV10", "before_relaxation": {"source": "a calculated one from the Alexandria database", "space_group": "C2/m", "cell": {"a": 13.716, "b": 8.353, "c": 6.95, "beta": 98.71}, "sites": [["Cs", "4i", 0.3361, 0, 0.7093], ["Zr", "2a", 0, 0, 0], ["I", "8j", 0.0948, 0.2468, 0.799], ["Cl", "4i", 0.1423, 0, 0.2634]]}}, "notes_on_the_results": {"notes": ["No moments survive from a start with parallel spins.", "The band gap is indirect, from a point near k = (0, 0, 0.33) to the zone-boundary point k = (1, 0, −0.5). The least direct gap lies at Γ. Here k is in the reciprocal axes of the conventional cell."], "on_the_method": {"known_error": "On compounds with a large volume per atom in our tests, it missed measured formation enthalpies by 0.06 eV per atom and volumes by 1.7% on average. Its competing phases and elements may have used any of our builds. Put on one zero, their energies agreed within 0.13 meV per atom in nine of ten, but about one magnetic run in fifty ended in another state."}}, "run_times": {"relaxation_and_ground_state": ["The learned potential PET-MAD, first guess at the structure, which DFT may not use (9 atoms): 11 s on 4 vCPUs (AMD EPYC).", "r²SCAN+rVV10 single point, 2 runs (9 atoms): 11 s (24 k-points) and 24 s (30 k-points, spin-polarised) on 4 vCPUs (Intel Xeon).", "r²SCAN+rVV10 relaxation, 2 runs (9 atoms): 14 s (30 k-points, 7 steps) and 21 s (135 k-points, 2 steps) on 16 vCPUs (Intel Xeon).", "r²SCAN+rVV10 single point with band energies, 2 runs (9 atoms, 30 k-points): 18 s (bands at 76 k-points) and 18 s (bands at 45 k-points) on 16 vCPUs (Intel Xeon).", "r²SCAN+rVV10 single point with band energies (9 atoms, 30 k-points, bands at 15 k-points): 20 s on 4 vCPUs (Intel Xeon).", "r²SCAN+rVV10+SOC single point with band energies, 2 runs (9 atoms, 24 k-points): 13 s (with a search for the band edges over many further k-points) and 15 s (bands at 11 k-points) on 16 vCPUs (Intel Xeon).", "Together these used 31 vCPU-minutes."]}}